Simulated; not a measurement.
{"formula": "La2Zr2O7", "space_group": "Fd-3m", "property": "thermal expansion", "method": {"name": "the quasi-harmonic approximation to first order (Grüneisen's relation), by finite displacements in r²SCAN", "program": "The DFT code for the forces and stresses, with our own scripts for the phonons and their sums", "known_error": "In our test of r²SCAN on 31 insulators without moments, mostly simple and all bonded in three dimensions, the mean coefficient near 300 K was typically 9% from the measured one, and nine in ten were within 20%."}, "notes": ["The phonons are frozen waves at one special wavevector, in a supercell of 44 atoms, with the crystal pulled and pushed by up to 0.8%.", "The modes and the stiffness are kept as at 0 K, so above 300 K a real crystal's coefficient usually rises further than these do.", "The full quasi-harmonic approximation, which lets the crystal soften as it swells, tends to overshoot in insulators. Here the full approximation takes each frequency as a straight line in the strain. In our test on seven cubic crystals, a fifth to a third of its rise over the first-order value came from that simplification.", "In our test, a finer set of wavevectors typically moved the Grüneisen parameter of a group of modes by under 0.1, but by up to 0.4, and its mean frequency by up to 6%.", "The listed modes are at the volume of 0 K, and their Grüneisen parameters are for pressure from all sides. A single mode's is less sure than a group's, above all at a low frequency.", "Left out are defects, melting and other changes of phase, and any anharmonicity beyond the modes' shift with strain.", "A mean coefficient is over the directions, and at one temperature unless a range is named. The bulk moduli are Reuss's bound. Those at 0 and 300 K are the static lattice's at those temperatures' volumes, so they have only the softening that comes from swelling. The modes are grouped by frequency, and their Grüneisen parameters are weighted by heat capacity. Those, the thermal pressures and any compliances are at the volume of 0 K with zero-point motion, and the mean coefficient is the thermal pressure over three times the modulus there.", "The remaining notes are on the crystal's structure and ground state.", "The gap in r²SCAN is typically 20 to 30% too narrow, by our tests."], "caution": "The crystal's structure or ground state is in some doubt; see the notes after the results.", "values": {"mean_linear_expansion_at_300_K_1e-6_per_K": 9.7, "mean_linear_expansion_by_temperature_1e-6_per_K": {"100 K": 5.7, "200 K": 8.5, "300 K": 9.7, "400 K": 10.3, "500 K": 10.6, "700 K": 10.9, "1000 K": 11.1, "1300 K": 11.2}, "mean_linear_expansion_from_300_to_1000_K_1e-6_per_K": 10.8, "fully_quasi_harmonic_expansion_at_300_K_1e-6_per_K": 10.5, "mean_gruneisen_parameter_at_300_K": 2.08, "mean_frequency_by_third_of_the_modes_cm-1": {"lowest": 130, "middle": 282, "highest": 515}, "gruneisen_parameter_by_third_of_the_modes": {"lowest": 2.9, "middle": 1.6, "highest": 1.4}, "part_of_mean_expansion_by_third_of_the_modes_1e-6_per_K": {"lowest": 5.4, "middle": 2.7, "highest": 1.7}, "thermal_pressure_at_300_K_MPa_per_K": 4.9, "zero_point_swelling_percent_of_volume": 0.6, "volume_at_300_K_Å3_per_atom": 14.54, "density_at_300_K_g_per_cm3": 5.94, "static_bulk_modulus_GPa": 170, "bulk_modulus_at_0_K_GPa": 166, "bulk_modulus_at_300_K_GPa": 163, "heat_capacity_at_constant_pressure_at_300_K_J_per_K_mol_atoms": 20.7, "specific_heat_at_300_K_J_per_g_K": 0.397, "calculated_wavevectors": [{"at": "X", "modes_as_cm-1_and_gruneisen_parameter": [[61, 8.2], [61, 8.2], [75, 5.5], [75, 5.5], [84, 4.3], [84, 4.3], [98, 2.4], [98, 2.4], [122, 3.1], [122, 3.1], [128, 0.7], [128, 0.7], [161, 2.4], [161, 2.4], [164, 1.4], [164, 1.4], [170, 1.47], [170, 1.47], [174, 1.38], [174, 1.38], [189, 0.78], [189, 0.78], [195, 1.92], [195, 1.92], [228, 1.53], [228, 1.53], [243, 0.67], [243, 0.67], [249, 2.05], [249, 2.05], [257, 2.48], [257, 2.48], [287, 1.61], [287, 1.61], [313, 1.02], [313, 1.02], [321, 1.83], [321, 1.83], [323, 1.44], [323, 1.44], [332, 1.72], [332, 1.72], [351, 1.49], [351, 1.49], [368, 1.38], [368, 1.38], [376, 1.25], [376, 1.25], [389, 1.12], [389, 1.12], [436, 2.16], [436, 2.16], [500, 1.22], [500, 1.22], [528, 1.08], [528, 1.08], [536, 1.73], [536, 1.73], [547, 1.66], [547, 1.66], [552, 1.57], [552, 1.57], [691, 1.17], [691, 1.17], [737, 1.14], [737, 1.14]]}]}, "measured": ["The measured bulk modulus is 168 GPa, from a fit below 5.5 GPa, at room temperature, by x-ray diffraction under pressure, on a powder (Niu et al., 2019).", "Measured: density 6.0941 g/cm³ (pyrochlore, ceramic, theoretical density from XRD cell, X-ray lattice parameter).", "Measured: density 6.05 g/cm³.", "Measured: linear thermal expansion coefficient 9.1 10⁻⁶/K (293 to 1273 K).", "Measured: linear thermal expansion coefficient 9.1 10⁻⁶/K (pyrochlore, 303 to 1273 K).", "Measured: volume 14.35 Å³/atom (diffraction).", "Measured: volume 14.26 Å³/atom (diffraction)."], "structure": {"origin_choice": 2, "cell": {"a": 10.814}, "sites": [["La", "16c", 0, 0, 0], ["Zr", "16d", 0.5, 0.5, 0.5], ["O", "8a", 0.125, 0.125, 0.125], ["O", "48f", 0.4184, 0.125, 0.125]], "relaxed_in": "r²SCAN", "starting_structure": "a measured one from the Crystallography Open Database"}, "ground_state": {"method": "r²SCAN", "program": "dft", "energy_above_hull_meV_per_atom": 0, "magnetic_order": "none"}, "notes_on_the_results": {"notes": ["The wavevectors were chosen by the learned potentials PET-MAD and PET-OMat, which give 11.5 and 12.1 × 10⁻⁶/K for the mean coefficient, on structures that the potentials relaxed and DFT didn't. In our tests on smaller cells such a set typically missed a denser one's mean coefficient by 1%, and one time in ten by 4%.", "No mode at these wavevectors has a negative Grüneisen parameter.", "In DFT the crystal has no imaginary mode at the wavevectors that were calculated for these numbers, near the volume that zero-point motion gives it. It is stable throughout the zone in the learned potentials PET-MAD and PET-OMat, on structures that the potentials relaxed and DFT didn't.", "A separate calculation of its harmonic spectrum, by frozen waves, found no imaginary mode at its own wavevectors.", "The remaining notes are on the crystal's structure and ground state.", "Learned potentials relaxed some other structures of this formula and put them higher, and DFT didn't calculate them, so one may still be lower."]}, "run_times": {"this_property": ["The learned potential PET-MAD, relaxation, and quasi-harmonic phonons in supercells (22-atom unit cell): 2.4 min on 4 vCPUs (Intel Xeon).", "The learned potential PET-OMat, relaxation, and quasi-harmonic phonons in supercells (22-atom unit cell): 1.7 min on 4 vCPUs (Intel Xeon).", "r²SCAN single point, 8 runs (22 atoms, 4×4×4 k-mesh): 10 to 14 s each on 4 vCPUs (AMD EPYC), summing to 87 s.", "r²SCAN single point, 10 runs (44 atoms, 18 k-points): 18 to 23 s each on 16 vCPUs, summing to 3.4 min.", "Together these used 76 vCPU-minutes."]}}